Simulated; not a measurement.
{"film": "amorphous In–Ga–Zn oxide (In:Ga:Zn = 3:2:1)", "defect": "an oxygen vacancy", "method": "Plane-wave PAW DFT in VASP 6.6.1, with the potentials In_d, Ga_d_GW, Zn, O and H, at 450 eV, in a periodic amorphous cell of about 72 metal atoms, made self-consistent at the one k-point (¼, ¼, ¼). Each run begins with a rough one in PBEsol, which in a charged cell gives a BRMIX warning, as it starts from neutral atoms. Every run is a single point at a structure that r²SCAN relaxed in our DFT code, in a cell that a learned potential had quenched. A defect's structure is a minimum from a search about one site. It needn't be the lowest there, nor its charge the stable one. The cell has one defect for about 100 O, and a uniform background cancels any charge. Its O are matched to the perfect film's by the least movement, which also names any vacant site, and a distance from the defect is from the nearest of that site and its H. r²SCAN and LAK are meta-GGAs, and HSE06 is a screened hybrid. A shift is a core electron's binding energy, as XPS sees it, less its element's mean in the perfect cell. An initial-state shift has no hole, and is that of the depth of r²SCAN's 1s level, for the metals too. A shift with the hole comes from the cost in total energy of taking an electron from one atom's O 1s, In 3d, Ga 2p or Zn 2p shell and out of the cell, while the valence electrons relax, without spin, and the atoms and the other core electrons are held. That cost less the 1s level's depth is set against its mean over eight O, or two atoms of that metal, drawn at random from the perfect cell, and the difference is added to the initial-state shift. A defect's cell is aligned with the perfect one on the levels of the half of the atoms that lie furthest from the defect. The atoms described are any hydroxyl's O, the nearest metal to any H on metal and, where electrons are trapped, the nearby metal or pair of metals whose spheres gain most s electrons in r²SCAN. Beside an H, those must also match the metals that hold the electrons in our DFT code. If that leaves no O or no metal, the most changed one is added, which is that within 4 Å whose 1s level the defect moves most, up or down. In, Ga and Zn count as bonded to O within 2.65, 2.35 and 2.5 Å, and to H within 2.45, 2.2 and 2.25, and H to O within 1.3.", "film's_making": "The film is modelled by 8 cubic, periodic and stoichiometric cells of 174 atoms, with no surface and no hydrogen of their own. A learned potential cooled each from a melt, at 10 K/ps from 1,900 to 700 K, at no pressure. r²SCAN relaxed the cells to zero pressure, though a cube keeps a shear stress of about 1 GPa, and aged them: it put a vacancy (neutral, and +2) or a proton at each O, or a hydride beside each metal atom, relaxed, undid that and relaxed again, and kept any form that was over 0.04 eV lower with no O–O or metal–metal bond. A wider search can still find lower ones. A sputtered or ALD film isn't made so, and its structure may differ.", "known_errors": "An initial-state shift can have the wrong sign beside a defect: in our first 450 or so defects, r²SCAN's hole added 0.4 to 1.0 eV at a hydroxyl, and took 0.3 to 1.0 eV from a metal with trapped electrons, 0.2 ± 0.1 from a hydride's metal and 0.1 ± 0.2 from an O beside a vacancy. Beside a charged defect that was alone, with no free carriers, the shifts would be roughly 0.2 eV higher for each positive charge and lower for each negative one, which can be 100% of them, and that isn't added. The few drawn atoms leave the zero of the shifts with a hole unsure by about 0.04 eV, or 8% of a shift of 0.5 eV. In five defects' cells, a cutoff of 600 eV or four k-points moved r²SCAN's shifts by at most 0.01 eV, or 2% of their mean size. Between gases, such shifts were within about 5% of those of PySCF with all electrons, though each metal had only two or three gases. No larger cell was tried, and no second code has repeated a film.", "lab_check": "Against hydroxyls' measured O 1s shifts in eight crystalline hydroxides and oxyhydroxides, r²SCAN's were 14% (0.16 eV) off on average, mostly too small, which passes our bar of 25%. LAK's and HSE06's were 12% off. In amorphous InGaZnO₄, ZnGa₂O₄ and ZnAl₂O₄, seven separations of O 1s from a metal's line, less the same in that metal's own oxide, were 92% (0.23 eV) off in r²SCAN, which misses that bar, though the sources themselves scatter by 0.1 to 0.3 eV. The shifts of metal–metal bonds in GaSe and InSe had the right sign and were 33% too small, but are too few for a test. No shift at a vacancy or a hydride was checked.", "series": "XPS shifts: oxygen vacancies in amorphous In–Ga–Zn oxide (In:Ga:Zn = 3:2:1)", "cell": {"name": "cell 2, site 113", "atoms_with_no_defect": "In36 Ga24 Zn12 O102", "side_Å": 13.08, "film's_density_g/cm³": 6.15}, "charge": "+2", "metals_about_the_vacant_site_in_the_perfect_film": "In2Ga2", "atoms_within_4_Å_of_the_defect_or_described_below,_by_their_numbers_in_this_cell,_xyz_in_Å": "the vacant site: 0.00 0.00 0.00; O 90: 1.56 1.46 0.45; In 19: -2.12 -0.04 -0.67; Ga 48: -0.22 1.92 1.14; O 146: 0.08 -2.23 0.41; Ga 47: 2.05 0.32 -1.04; O 98: -1.91 1.06 1.04; In 2: 1.15 -1.12 1.83; O 107: 1.10 -0.97 -2.05; O 114: 0.02 0.47 2.55; O 165: 2.66 -0.95 0.35; O 136: -1.21 0.83 -2.48; In 14: -0.31 -2.51 -1.58; O 147: 1.35 1.64 -2.30; O 125: -2.57 -1.53 0.95; O 134: -0.80 3.18 -0.21; O 110: -2.21 -1.57 -2.14; Ga 59: 0.61 0.22 -3.42; In 4: -1.96 -0.26 2.88; Ga 53: -1.38 -2.99 1.30; O 104: -0.84 -2.11 2.92; In 27: -0.59 2.81 -2.40; Ga 56: 3.02 1.60 1.56", "about_this_form": ["A wider search in r²SCAN has since found a lower form at this site and charge.", "The film doesn't go back once this defect is undone, so its changes include a lasting rearrangement."], "atoms": [{"line": "O 1s of atom 104", "is": "the most changed O within 4 Å", "neighbours_(and_how_many_O_each_metal_has)": "Ga at 1.92 Å (5 O), In at 2.09 Å (5 O), In at 2.16 Å (6 O), In at 2.47 Å (5 O)", "from_the_defect_Å": 3.69, "in_the_perfect_film": "Ga at 1.85 Å (4 O), In at 2.21 Å (5 O), In at 2.28 Å (6 O), In at 2.32 Å (6 O)", "moved_from_there_Å": 0.17, "initial-state_shift_in_r²SCAN_eV": -0.43, "of_which_the_change_from_the_perfect_film_eV": -0.73, "shift_with_the_hole_eV": {"r²SCAN": -0.34, "LAK": -0.34, "HSE06": -0.32}}, {"line": "Ga 2p of atom 56", "is": "the most changed metal within 4 Å", "neighbours": "O at 1.81, 1.85, 1.90 and 1.90 Å; nearest metal In at 2.95 Å", "from_the_defect_Å": 3.76, "in_the_perfect_film": "O at 1.80, 1.82, 1.87 and 1.88 Å; nearest metal In at 2.92 Å", "moved_from_there_Å": 0.15, "initial-state_shift_in_r²SCAN_eV": 0.79, "of_which_the_change_from_the_perfect_film_eV": 0.49, "shift_with_the_hole_eV": {"r²SCAN": 0.75, "LAK": 0.8, "HSE06": 0.76}}], "other_atoms_within_4_Å": {"columns": "the atom (and its neighbours), its distance from the defect in Å, its initial-state shift in r²SCAN, and the change in that from the perfect film, in eV", "rows": ["O 90 (Ga3) 2.18 0.80 0.59", "In 19 (5 O, was 6 O) 2.23 0.34 0.47", "Ga 48 (5 O) 2.24 0.40 -0.05", "O 146 (In2Ga, was In3Ga) 2.27 -0.05 -0.72", "Ga 47 (5 O, was 6 O) 2.32 -0.10 0.38", "O 98 (In2Ga, was In3Zn) 2.42 0.11 -0.04", "In 2 (5 O, was 6 O) 2.44 0.16 0.01", "O 107 (InGa2) 2.52 0.08 0.22", "O 114 (In2GaZn) 2.60 0.03 -0.23", "O 165 (InGa2) 2.85 0.20 0.33", "O 136 (In3Ga) 2.88 0.35 0.28", "In 14 (5 O) 2.98 0.02 -0.28", "O 147 (InGa2Zn) 3.13 -0.39 0.21", "O 125 (In2GaZn, was Ga2Zn) 3.14 0.22 0.60", "O 134 (In2GaZn) 3.28 0.26 -0.14", "O 110 (In3Ga) 3.46 0.43 0.23", "Ga 59 (5 O) 3.49 -0.03 0.14", "In 4 (6 O) 3.49 0.24 0.04", "Ga 53 (5 O, was 4 O) 3.54 -0.10 -0.16", "In 27 (6 O) 3.74 -0.24 0.08"]}, "initial-state_shifts_in_r²SCAN_of_the_cell's_101_O": {"mean_change_from_the_perfect_film_of_the_12_within_4_Å_eV": 0.05, "greatest_eV": {"here": 1.14, "at_the_same_sites_in_the_perfect_film": 0.97}, "number_over_+0.8_eV": {"here": 8, "at_the_same_sites_in_the_perfect_film": 3}}, "rough_addition_to_the_shifts_beside_the_defect_if_it_were_alone,_with_no_background_or_free_carriers,_as_a_point_charge_in_the_film's_calculated_static_permittivity_eV": 0.37, "mean_seconds_for_one_hole_on_16_vCPUs,_with_the_last_two_starting_from_r²SCAN's_orbitals": {"the start in PBEsol": 202, "r²SCAN": 288, "LAK": 345, "HSE06": 2140}, "run_times": ["r²SCAN ground state, with core levels and field gradients, in VASP, 2 runs (173 to 174 atoms): 671 to 739 s each on 16 vCPUs (Intel Xeon).", "single points with a core hole in r²SCAN, then LAK, then HSE06, in VASP, 2 runs (173 atoms): 2,520 to 3,433 s each on 16 vCPUs (AMD EPYC).", "LAK ground state, with core levels and field gradients, in VASP (173 atoms): 692 s on 16 vCPUs (Intel Xeon).", "HSE06 ground state, with core levels and field gradients, in VASP (173 atoms): 3,339 s on 16 vCPUs (AMD EPYC)."]}